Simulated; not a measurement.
{"formula": "BiAuTe", "space_group": "P3m1", "property": "orbital make-up of the electronic states", "method": {"name": "r²SCAN+rVV10, with Löwdin's projections of the states", "program": "our DFT code", "known_error": "In our tests on 61 crystals, our DFT code and VASP agreed within 0.05 eV on a centre and 1 point on a share nine times in ten, but another choice of orbitals often changes a share by 10 to 60% of itself, and typically moves a centre by 0.1 eV, or by 0.3 for an early metal's d and 0.7 for a metal's p."}, "notes": ["Our DFT code projects the states on free atoms' orbitals, made orthogonal by Löwdin's method, and our own script averages over energy, so counts and shares are approximate.", "A shell's centre is the mean energy of the middle 80% of its filled states, over all its element's atoms, and its marks are the means around their 10% and 90% points. Its count includes its share of the bonds, so a formally empty shell has one too.", "Energies are from the Fermi level, and states are counted down to −12 eV, or −17 for Bi 6s, Bi 6p, Te 5s and Te 5p. A shell may have gaps between its marks, so its centre is a mean and needn't be a level. Weight in a distant band can pull a mark far out, and the centre too.", "Densities of states are of both spins, and are converged to about 5%, except beside narrow peaks and in dips. Those at the Fermi level are averaged over about 0.1 eV, so beside a steep edge they take in its tail.", "The rest of the states lies in shells that aren't named, such as most elements' outer s, or in no orbital, as between the atoms. Most metals' empty p shells aren't projected on, so their neighbours' counts and shares take in part of that weight.", "These states are calculated without spin–orbit coupling, which would split Au 5d, Bi 6p and Te 5p."], "structure": {"cell": {"a": 4.213, "c": 5.228}, "sites": [["Bi", "1a", 0, 0, 0], ["Au", "1b", "1/3", "2/3", 0.2931], ["Te", "1c", "2/3", "1/3", 0.5802]], "relaxed_in": "r²SCAN+rVV10", "starting_structure": "a calculated one from the Alexandria database"}, "values": {"filled_shells": {"Bi 6s": {"electrons_per_atom": 1.9, "centre_eV": -11.14, "lower_mark_eV": -12.8, "upper_mark_eV": -5.4}, "Bi 6p": {"electrons_per_atom": 3.0, "centre_eV": -3.45, "lower_mark_eV": -7.1, "upper_mark_eV": -0.8}, "Au 5d": {"electrons_per_atom": 9.6, "centre_eV": -5.0, "lower_mark_eV": -5.9, "upper_mark_eV": -3.6}, "Te 5s": {"electrons_per_atom": 1.9, "centre_eV": -11.62, "lower_mark_eV": -12.9, "upper_mark_eV": -6.5}, "Te 5p": {"electrons_per_atom": 4.4, "centre_eV": -3.29, "lower_mark_eV": -6.2, "upper_mark_eV": -0.9}}, "states_at_the_fermi_level_per_eV_per_atom": 0.35, "mean_states_per_eV_per_atom_in_ranges_from_the_fermi_level": {"−1.5 to 0 eV": 0.45, "−0.3 to 0 eV": 0.31, "0 to 0.3 eV": 0.4, "0 to 1.5 eV": 0.46}, "shares_at_the_fermi_level_percent": {"Bi 6p": 45, "Te 5p": 31, "Au 5d": 9, "Te 5s": 3, "Bi 6s": 2, "the rest": 11}, "states_at_the_fermi_level_per_eV_per_atom_of_its_element": {"Bi 6s": 0.026, "Bi 6p": 0.47, "Au 5d": 0.091, "Te 5s": 0.026, "Te 5p": 0.32}}, "ground_state": {"method": "r²SCAN+rVV10", "program": "our DFT code", "energy_above_hull_meV_per_atom": 43, "magnetic_order": "none"}, "notes_on_the_results": {"notes": ["Within 1.5 eV of the Fermi level the density of states, per eV and atom and averaged over about 0.1 eV, is highest (0.63) at the lower end of that range. Within 1.5 eV of the Fermi level it is lowest (0.30) at −0.45 eV."]}, "run_times": {"this_property": ["Our DFT code, r²SCAN+rVV10 single point with density of states (3 atoms, 700 k-points, 4,212-point k-mesh for the density of states): 42 s on 4 vCPUs (AMD EPYC)."]}}